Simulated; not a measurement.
{"formula": "CaSc2ZrO6", "space_group": "R3", "property": "relaxed structure and formation energy", "method": {"name": "r²SCAN", "program": "dft", "known_error": "On oxides and halides in our tests, it missed measured formation enthalpies by 0.07 eV per atom and volumes by 1% on average. Its competing phases and elements may have used any of our builds. Put on one zero, their energies agreed within 0.13 meV per atom in nine of ten, but about one magnetic run in fifty ended in another state."}, "notes": ["A learned potential took the relaxation's first steps, and DFT finished it. No distortion of lower symmetry was looked for, except any that an order of spins or orbitals brings, so the crystal may be unstable against one.", "The hull is built from a list of measured and predicted phases of these elements, in the same method. Most of those were relaxed by a learned potential and then loosely by DFT, which in a few left the potential's cell as it was.", "In our tests the cohesive energies of 22 transition metals missed by 0.4 eV per atom on average, and a compound carries its elements' errors in proportion.", "A label such as Sc1 counts that element's sites, in the structure's order.", "Our list of phases has no other structure of this formula, so none was compared.", "The gap in r²SCAN is typically 20 to 30% too narrow, by our tests."], "structure": {"cell": {"a": 5.476, "c": 14.448}, "sites": [["Ca", "3a", 0, 0, 0], ["Sc", "3a", 0, 0, 0.2203], ["Sc", "3a", 0, 0, 0.7224], ["Zr", "3a", 0, 0, 0.5124], ["O", "9b", 0.0236, 0.3503, 0.7896], ["O", "9b", 0.0767, 0.7132, 0.2839]], "relaxed_in": "r²SCAN", "before_relaxation": {"source": "a calculated one from the Alexandria database", "space_group": "R3", "cell": {"a": 5.522, "c": 14.608}, "sites": [["Ca", "3a", 0, 0, 0], ["Sc", "3a", 0, 0, 0.2203], ["Sc", "3a", 0, 0, 0.7219], ["Zr", "3a", 0, 0, 0.5117], ["O", "9b", 0.024, 0.3497, 0.7891], ["O", "9b", 0.0761, 0.7134, 0.2838]]}}, "values": {"formation_energy_eV_per_atom": -3.685, "energy_above_hull_meV_per_atom": 41, "cohesive_energy_eV_per_atom": 6.97, "band_gap_eV": 4.91, "gap_is_direct": false, "least_direct_gap_eV": 4.97, "density_g_per_cm3": 4.21, "volume_Å3_per_atom": 12.51, "magnetic_order": "none", "dimensions_of_bonding": 3, "is_polar": true, "nearest_neighbours_Å": {"Sc–O": 2.04, "Zr–O": 2.08, "Ca–O": 2.28}, "neighbours": {"Ca": "6 O (3 at 2.28 and 3 at 2.47 Å) [CaO₆ octahedron, angles 74 to 111°]", "Sc1": "6 O (3 at 2.04 and 3 at 2.22 Å) [ScO₆ octahedron, angles 81 to 101°]", "Sc2": "6 O (3 at 2.10 and 3 at 2.17 Å) [ScO₆ octahedron, angles 76 to 100°]", "Zr": "6 O (3 at 2.08 and 3 at 2.17 Å) [ZrO₆ octahedron, angles 76 to 106°]", "O1": "1 Zr at 2.08 Å, 2 Sc at 2.10 and 2.22 Å and 1 Ca at 2.47 Å", "O2": "2 Sc at 2.04 and 2.17 Å, 1 Zr at 2.17 Å and 1 Ca at 2.28 Å"}, "shortest_distances_of_other_pairs_Å": {"Sc–Zr": 3.03, "Ca–Sc": 3.18, "Ca–Zr": 3.87, "Sc–Sc": 3.96}, "lowest_mixture_of_other_formulas": [{"formula": "Sc2O3", "space_group": "Ia-3", "share_of_atoms": 0.5, "formation_energy_eV_per_atom": -3.857, "structure_is_from": "the Materials Project"}, {"formula": "CaZrO3", "space_group": "Pnma", "share_of_atoms": 0.5, "formation_energy_eV_per_atom": -3.595, "structure_is_from": "the Materials Project"}], "energy_above_that_mixture_meV_per_atom": 41}, "notes_on_the_results": {"notes": ["Through its 6 O, Ca shares a face with 1 Sc, edges with 3 Sc, and corners with 3 Sc and 6 Zr. Through its 6 O, Sc1 shares a face with 1 Ca, edges with 3 Zr, and corners with 3 Ca and 6 Sc (Sc–O–Sc 133 to 143°). Through its 6 O, Sc2 shares a face with 1 Zr, edges with 3 Ca, and corners with 6 Sc (Sc–O–Sc 133 to 143°) and 3 Zr. Through its 6 O, Zr shares a face with 1 Sc, edges with 3 Sc, and corners with 6 Ca and 3 Sc.", "The formation energy is relative to fcc Ca, hcp Sc (ferromagnetic in r²SCAN, unlike the real metal; the moments lower that metal by about 40 meV per Sc atom), ω-Zr (lower in r²SCAN than its usual form) and O₂ molecules.", "No moments survive from a start with parallel spins.", "The band gap is indirect, from the zone-boundary point k = (0.5, 0, 0.5) to a point near k = (0.28, 0.36, 0). The least direct gap lies at the zone-boundary point k = (0.5, 0, 0.5). Here k is in the reciprocal axes of the conventional cell."]}, "run_times": {"relaxation_and_ground_state": ["The learned potential PET-MAD, first guess at the structure, which DFT may not use (10 atoms): 11 s on 4 vCPUs (AMD EPYC).", "r²SCAN single point, 2 runs (10 atoms): 13 s (98 k-points, spin-polarised) and 26 s (7×7×7 k-mesh) on 4 vCPUs (Intel Xeon).", "r²SCAN relaxation (10 atoms, 98 k-points, 5 steps): 17 s on 4 vCPUs (Intel Xeon).", "r²SCAN single point with band energies, 2 runs (10 atoms, 98 k-points): 23 s (bands at 48 k-points) and 30 s (bands at 90 k-points) on 4 vCPUs (Intel Xeon).", "Together these used 8.0 vCPU-minutes."]}}